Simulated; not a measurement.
{"material": "amorphous Y₀.₈Zn₀.₂O₁.₄ on GaN", "family": "amorphous insulators on GaN and silicon carbide", "design": {"channel": "GaN", "host": "Y", "guest": "Zn", "share": 0.2, "nitrogen": 0}, "what": "one periodic stack of amorphous Y₀.₈Zn₀.₂O₁.₄ and GaN(0001), with two interfaces", "formula": "Ga120Y36Zn9H18N120O72", "method": "Quenched from the melt with the learned potential PET-MAD, and partly relaxed in r²SCAN with the channel's inner planes held. The barriers use this stack's line-up, HSE06 edges for the channel, and dielectric-dependent PBE0 edges for the vibrating glass. The channel is two mirrored halves, whose backs are capped with hydrogen and face each other across a gap.", "check_against_measurements": {"summary": "Barriers for holes were compared with 18 photoemission values from three groups, mostly of simple oxides on GaN. A change of insulator within one group's values was 0.63 eV off, against 1.03 eV for predicting no change, but among the metal oxides alone it was hardly better than predicting no change. Barriers for electrons failed the same check (1.6 eV off, no better than no change), and oxynitrides, the interface's own dipole and the other properties are unchecked.", "properties": {"barrier for holes": {"bar": "missed, with an error in a change of 0.63 eV, where 0.5 was allowed and predicting no change gives 1.03", "least_change_taken_as_resolved": "0.65 eV"}}, "failed": {"barrier for electrons": "an error in a change of 1.63 eV, against a bar of 0.50 and 1.60 for predicting no change"}}, "known_limit": "Against 12 measured cases on GaN and SiC, ten of this method's conduction edges were within about 0.8 eV, as often high as low. MgO's was about 3 eV too low, and that of an oxide of Al and Ti 1.5 eV too high. So a change in the barrier for electrons between insulators was no better than predicting none.", "caveats": ["By our own rule, a cell is partly crystallised if its cations' strongest Bragg peak is over half a perfect crystal's. Glassy ones have 0.15 to 0.4 of it, and some lie between.", "The hybrid's gaps of these glasses can miss those of real films by about 2 eV either way. Silica's is 9.9 eV against a measured 8.9 (Afanas'ev and Stesmans, 2000), and MgO's barriers on GaN are 2.3 eV for holes and 0.1 for electrons, against a measured 1.2 and 2.8 (Supardan and colleagues, 2019)."], "quench_ps": 13.8, "partly_crystallised": false, "strongest_bragg_peak_of_the_cations": 0.24, "barriers_ev": {"electrons": 0.963, "holes": 1.211}, "r2scan_gap_at_one_k_point_ev": 2.227, "largest_force_left_ev_angstrom": 0.471, "structure_from_learned_potential": {"lattice_angstrom": [[9.567, 5.524, 0.0], [-9.567, 5.524, 0.0], [0.0, 0.0, 46.341]], "sites_fractional": [["Ga", 0.9957, 0.5013, 0.605], ["Ga", 0.1708, 0.8338, 0.6071], ["Ga", 0.0005, 0.9985, 0.5978], ["Ga", 0.1626, 0.3244, 0.605], ["Ga", 0.3221, 0.656, 0.6048], ["Ga", 0.3342, 0.162, 0.6078], ["Ga", 0.4981, 0.4965, 0.6057], ["Ga", 0.6592, 0.8265, 0.6048], ["Ga", 0.5006, 0.9981, 0.6056], ["Ga", 0.6651, 0.3338, 0.6062], ["Ga", 0.8301, 0.6642, 0.6076], ["Ga", 0.8345, 0.1731, 0.6074], ["N", 0.1627, 0.6668, 0.591], ["N", 0.3337, 0.9984, 0.5918], ["N", 0.1693, 0.1626, 0.5907], ["N", 0.3294, 0.4917, 0.5912], ["N", 0.4928, 0.8268, 0.5918], ["N", 0.4962, 0.3287, 0.5922], ["N", 0.6665, 0.6648, 0.5915], ["N", 0.8319, 0.0008, 0.5933], ["N", 0.6682, 0.1672, 0.592], ["N", 0.8294, 0.5002, 0.5914], ["N", 0.9996, 0.8301, 0.5926], ["N", 0.9994, 0.3336, 0.5918], ["Ga", 0.1663, 0.6668, 0.5494], ["Ga", 0.3333, 0.0, 0.5499], ["Ga", 0.1697, 0.1684, 0.5485], ["Ga", 0.3334, 0.4992, 0.5494], ["Ga", 0.4983, 0.8325, 0.5496], ["Ga", 0.4995, 0.3325, 0.55], ["Ga", 0.6669, 0.6658, 0.5497], ["Ga", 0.8313, 0.0006, 0.5491], ["Ga", 0.6668, 0.1672, 0.5499], ["Ga", 0.8325, 0.4998, 0.5497], ["Ga", 0.0001, 0.8302, 0.5492], ["Ga", 0.9998, 0.3336, 0.5497], ["N", 0.0, 0.5, 0.5356], ["N", 0.1667, 0.8333, 0.5356], ["N", 0.0, 0.0, 0.5356], ["N", 0.1667, 0.3333, 0.5356], ["N", 0.3333, 0.6667, 0.5356], ["N", 0.3333, 0.1667, 0.5356], ["N", 0.5, 0.5, 0.5356], ["N", 0.6667, 0.8333, 0.5356], ["N", 0.5, 0.0, 0.5356], ["N", 0.6667, 0.3333, 0.5356], ["N", 0.8333, 0.6667, 0.5356], ["N", 0.8333, 0.1667, 0.5356], ["Ga", 0.0, 0.5, 0.4934], ["Ga", 0.1667, 0.8333, 0.4934], ["Ga", 0.0, 0.0, 0.4934], ["Ga", 0.1667, 0.3333, 0.4934], ["Ga", 0.3333, 0.6667, 0.4934], ["Ga", 0.3333, 0.1667, 0.4934], ["Ga", 0.5, 0.5, 0.4934], ["Ga", 0.6667, 0.8333, 0.4934], ["Ga", 0.5, 0.0, 0.4934], ["Ga", 0.6667, 0.3333, 0.4934], ["Ga", 0.8333, 0.6667, 0.4934], ["Ga", 0.8333, 0.1667, 0.4934], ["N", 0.1667, 0.6667, 0.4796], ["N", 0.3333, 1.0, 0.4796], ["N", 0.1667, 0.1667, 0.4796], ["N", 0.3333, 0.5, 0.4796], ["N", 0.5, 0.8333, 0.4796], ["N", 0.5, 0.3333, 0.4796], ["N", 0.6667, 0.6667, 0.4796], ["N", 0.8333, 1.0, 0.4796], ["N", 0.6667, 0.1667, 0.4796], ["N", 0.8333, 0.5, 0.4796], ["N", 0.0, 0.8333, 0.4796], ["N", 1.0, 0.3333, 0.4796], ["Ga", 0.1667, 0.6667, 0.4373], ["Ga", 0.3333, 1.0, 0.4373], ["Ga", 0.1667, 0.1667, 0.4373], ["Ga", 0.3333, 0.5, 0.4373], ["Ga", 0.5, 0.8333, 0.4373], ["Ga", 0.5, 0.3333, 0.4373], ["Ga", 0.6667, 0.6667, 0.4373], ["Ga", 0.8333, 1.0, 0.4373], ["Ga", 0.6667, 0.1667, 0.4373], ["Ga", 0.8333, 0.5, 0.4373], ["Ga", 0.0, 0.8333, 0.4373], ["Ga", 1.0, 0.3333, 0.4373], ["N", 0.0, 0.5, 0.4235], ["N", 0.1667, 0.8333, 0.4235], ["N", 0.0, 0.0, 0.4235], ["N", 0.1667, 0.3333, 0.4235], ["N", 0.3333, 0.6667, 0.4235], ["N", 0.3333, 0.1667, 0.4235], ["N", 0.5, 0.5, 0.4235], ["N", 0.6667, 0.8333, 0.4235], ["N", 0.5, 0.0, 0.4235], ["N", 0.6667, 0.3333, 0.4235], ["N", 0.8333, 0.6667, 0.4235], ["N", 0.8333, 0.1667, 0.4235], ["Ga", 0.0, 0.5, 0.3813], ["Ga", 0.1667, 0.8333, 0.3813], ["Ga", 0.0, 0.0, 0.3813], ["Ga", 0.1667, 0.3333, 0.3813], ["Ga", 0.3333, 0.6667, 0.3813], ["Ga", 0.3333, 0.1667, 0.3813], ["Ga", 0.5, 0.5, 0.3813], ["Ga", 0.6667, 0.8333, 0.3813], ["Ga", 0.5, 0.0, 0.3813], ["Ga", 0.6667, 0.3333, 0.3813], ["Ga", 0.8333, 0.6667, 0.3813], ["Ga", 0.8333, 0.1667, 0.3813], ["N", 0.1667, 0.6667, 0.3675], ["N", 0.3333, 1.0, 0.3675], ["N", 0.1667, 0.1667, 0.3675], ["N", 0.3333, 0.5, 0.3675], ["N", 0.5, 0.8333, 0.3675], ["N", 0.5, 0.3333, 0.3675], ["N", 0.6667, 0.6667, 0.3675], ["N", 0.8333, 1.0, 0.3675], ["N", 0.6667, 0.1667, 0.3675], ["N", 0.8333, 0.5, 0.3675], ["N", 0.0, 0.8333, 0.3675], ["N", 1.0, 0.3333, 0.3675], ["H", 0.3333, 1.0, 0.3455], ["H", 0.1667, 0.1667, 0.3455], ["H", 0.3333, 0.5, 0.3455], ["H", 0.5, 0.8333, 0.3455], ["H", 0.6667, 0.6667, 0.3455], ["H", 0.6667, 0.1667, 0.3455], ["H", 0.8333, 0.5, 0.3455], ["H", 0.0, 0.8333, 0.3455], ["H", 1.0, 0.3333, 0.3455], ["Ga", 0.999, 0.4996, 0.9994], ["Ga", 0.172, 0.8324, 0.9995], ["Ga", 0.0005, 0.002, 0.001], ["Ga", 0.1662, 0.3342, 0.9969], ["Ga", 0.3336, 0.6661, 0.008], ["Ga", 0.3271, 0.1632, 0.0001], ["Ga", 0.501, 0.4983, 0.9995], ["Ga", 0.6692, 0.8373, 0.9994], ["Ga", 0.4999, 0.0031, 0.9994], ["Ga", 0.6671, 0.3368, 0.9997], ["Ga", 0.8305, 0.6732, 0.0005], ["Ga", 0.8349, 0.1701, 0.9996], ["N", 0.1653, 0.6641, 0.0146], ["N", 0.3341, 0.9998, 0.0143], ["N", 0.1656, 0.1717, 0.014], ["N", 0.3328, 0.498, 0.0134], ["N", 0.5002, 0.8356, 0.0137], ["N", 0.498, 0.3312, 0.0137], ["N", 0.6619, 0.6682, 0.0145], ["N", 0.8328, 0.0033, 0.0142], ["N", 0.6676, 0.1691, 0.0133], ["N", 0.8335, 0.5041, 0.0134], ["N", 0.0043, 0.8343, 0.0136], ["N", 0.0017, 0.3348, 0.0132], ["Ga", 0.1644, 0.6664, 0.0569], ["Ga", 0.3335, 0.0001, 0.0559], ["Ga", 0.1667, 0.1677, 0.0558], ["Ga", 0.333, 0.497, 0.0564], ["Ga", 0.5024, 0.8358, 0.0566], ["Ga", 0.4999, 0.3326, 0.0557], ["Ga", 0.666, 0.6668, 0.0561], ["Ga", 0.8336, 0.0009, 0.056], ["Ga", 0.6673, 0.1674, 0.0556], ["Ga", 0.8331, 0.5004, 0.0556], ["Ga", 0.0007, 0.8335, 0.0558], ["Ga", 0.0006, 0.3333, 0.0553], ["N", 0.0, 0.5, 0.0699], ["N", 0.1667, 0.8333, 0.0699], ["N", 0.0, 0.0, 0.0699], ["N", 0.1667, 0.3333, 0.0699], ["N", 0.3333, 0.6667, 0.0699], ["N", 0.3333, 0.1667, 0.0699], ["N", 0.5, 0.5, 0.0699], ["N", 0.6667, 0.8333, 0.0699], ["N", 0.5, 0.0, 0.0699], ["N", 0.6667, 0.3333, 0.0699], ["N", 0.8333, 0.6667, 0.0699], ["N", 0.8333, 0.1667, 0.0699], ["Ga", 0.0, 0.5, 0.1121], ["Ga", 0.1667, 0.8333, 0.1121], ["Ga", 0.0, 0.0, 0.1121], ["Ga", 0.1667, 0.3333, 0.1121], ["Ga", 0.3333, 0.6667, 0.1121], ["Ga", 0.3333, 0.1667, 0.1121], ["Ga", 0.5, 0.5, 0.1121], ["Ga", 0.6667, 0.8333, 0.1121], ["Ga", 0.5, 0.0, 0.1121], ["Ga", 0.6667, 0.3333, 0.1121], ["Ga", 0.8333, 0.6667, 0.1121], ["Ga", 0.8333, 0.1667, 0.1121], ["N", 0.1667, 0.6667, 0.1259], ["N", 0.3333, 1.0, 0.1259], ["N", 0.1667, 0.1667, 0.1259], ["N", 0.3333, 0.5, 0.1259], ["N", 0.5, 0.8333, 0.1259], ["N", 0.5, 0.3333, 0.1259], ["N", 0.6667, 0.6667, 0.1259], ["N", 0.8333, 1.0, 0.1259], ["N", 0.6667, 0.1667, 0.1259], ["N", 0.8333, 0.5, 0.1259], ["N", 0.0, 0.8333, 0.1259], ["N", 1.0, 0.3333, 0.1259], ["Ga", 0.1667, 0.6667, 0.1681], ["Ga", 0.3333, 1.0, 0.1681], ["Ga", 0.1667, 0.1667, 0.1681], ["Ga", 0.3333, 0.5, 0.1681], ["Ga", 0.5, 0.8333, 0.1681], ["Ga", 0.5, 0.3333, 0.1681], ["Ga", 0.6667, 0.6667, 0.1681], ["Ga", 0.8333, 1.0, 0.1681], ["Ga", 0.6667, 0.1667, 0.1681], ["Ga", 0.8333, 0.5, 0.1681], ["Ga", 0.0, 0.8333, 0.1681], ["Ga", 1.0, 0.3333, 0.1681], ["N", 0.0, 0.5, 0.1819], ["N", 0.1667, 0.8333, 0.1819], ["N", 0.0, 0.0, 0.1819], ["N", 0.1667, 0.3333, 0.1819], ["N", 0.3333, 0.6667, 0.1819], ["N", 0.3333, 0.1667, 0.1819], ["N", 0.5, 0.5, 0.1819], ["N", 0.6667, 0.8333, 0.1819], ["N", 0.5, 0.0, 0.1819], ["N", 0.6667, 0.3333, 0.1819], ["N", 0.8333, 0.6667, 0.1819], ["N", 0.8333, 0.1667, 0.1819], ["Ga", 0.0, 0.5, 0.2242], ["Ga", 0.1667, 0.8333, 0.2242], ["Ga", 0.0, 0.0, 0.2242], ["Ga", 0.1667, 0.3333, 0.2242], ["Ga", 0.3333, 0.6667, 0.2242], ["Ga", 0.3333, 0.1667, 0.2242], ["Ga", 0.5, 0.5, 0.2242], ["Ga", 0.6667, 0.8333, 0.2242], ["Ga", 0.5, 0.0, 0.2242], ["Ga", 0.6667, 0.3333, 0.2242], ["Ga", 0.8333, 0.6667, 0.2242], ["Ga", 0.8333, 0.1667, 0.2242], ["N", 0.1667, 0.6667, 0.238], ["N", 0.3333, 1.0, 0.238], ["N", 0.1667, 0.1667, 0.238], ["N", 0.3333, 0.5, 0.238], ["N", 0.5, 0.8333, 0.238], ["N", 0.5, 0.3333, 0.238], ["N", 0.6667, 0.6667, 0.238], ["N", 0.8333, 1.0, 0.238], ["N", 0.6667, 0.1667, 0.238], ["N", 0.8333, 0.5, 0.238], ["N", 0.0, 0.8333, 0.238], ["N", 1.0, 0.3333, 0.238], ["H", 0.3333, 1.0, 0.26], ["H", 0.1667, 0.1667, 0.26], ["H", 0.3333, 0.5, 0.26], ["H", 0.5, 0.8333, 0.26], ["H", 0.6667, 0.6667, 0.26], ["H", 0.6667, 0.1667, 0.26], ["H", 0.8333, 0.5, 0.26], ["H", 0.0, 0.8333, 0.26], ["H", 1.0, 0.3333, 0.26], ["O", 0.6499, 0.8245, 0.6442], ["Y", 0.4898, 0.1706, 0.742], ["O", 0.1307, 0.8166, 0.7194], ["O", 0.4136, 0.806, 0.6927], ["O", 0.2665, 0.9743, 0.828], ["O", 0.73, 0.8528, 0.8986], ["O", 0.9818, 0.9733, 0.6851], ["Y", 0.011, 0.3629, 0.9279], ["O", 0.5145, 0.3732, 0.8121], ["Y", 0.1154, 0.4358, 0.6668], ["O", 0.6651, 0.3427, 0.646], ["O", 0.1614, 0.4214, 0.8904], ["Y", 0.85, 0.0139, 0.9342], ["O", 0.8458, 0.6044, 0.7047], ["O", 0.5916, 0.1863, 0.9057], ["O", 0.0234, 0.077, 0.78], ["O", 0.0882, 0.1604, 0.8426], ["Y", 0.1196, 0.9386, 0.9347], ["O", 0.7328, 0.9838, 0.7136], ["Y", 0.6169, 0.9902, 0.805], ["Zn", 0.0793, 0.8183, 0.8276], ["O", 0.4032, 0.6117, 0.7488], ["Zn", 0.625, 0.4911, 0.7771], ["Y", 0.3644, 0.8481, 0.9303], ["O", 0.8779, 0.3159, 0.8313], ["Y", 0.2272, 0.5988, 0.8623], ["Zn", 0.6685, 0.169, 0.943], ["O", 0.4533, 0.596, 0.8511], ["Zn", 0.0251, 0.2837, 0.8354], ["O", 0.3978, 0.3794, 0.9063], ["O", 0.5365, 0.3921, 0.7419], ["Y", 0.8931, 0.6216, 0.8719], ["O", 0.3011, 0.4323, 0.6908], ["O", 0.9088, 0.4522, 0.8997], ["O", 0.84, 0.1842, 0.9585], ["O", 0.8789, 0.1679, 0.898], ["O", 0.3157, 0.1417, 0.6474], ["O", 0.1434, 0.6557, 0.7688], ["O", 0.5133, 0.5113, 0.6449], ["O", 0.0473, 0.0488, 0.9038], ["Y", 0.399, 0.0398, 0.8679], ["Y", 0.8019, 0.9881, 0.6692], ["Y", 0.3518, 0.9913, 0.6742], ["O", 0.6686, 0.339, 0.9592], ["Zn", 0.1111, 0.2843, 0.7799], ["O", 0.6375, 0.6689, 0.7855], ["Y", 0.8904, 0.1223, 0.7464], ["O", 0.6953, 0.5601, 0.9015], ["Y", 0.1924, 0.1843, 0.6777], ["O", 0.5942, 0.1121, 0.8429], ["O", 0.6766, 0.8541, 0.9602], ["O", 0.9903, 0.5042, 0.6443], ["O", 0.9975, 0.7408, 0.9098], ["O", 0.8389, 0.6642, 0.6474], ["Y", 0.5351, 0.4452, 0.8647], ["Y", 0.1221, 0.0057, 0.7408], ["O", 0.3779, 0.8246, 0.8789], ["O", 0.3066, 0.1258, 0.71], ["Y", 0.8565, 0.552, 0.9367], ["Y", 0.7662, 0.259, 0.8754], ["O", 0.2996, 0.3633, 0.7833], ["Y", 0.2002, 0.2448, 0.8852], ["O", 0.1092, 0.2022, 0.7276], ["Zn", 0.6656, 0.185, 0.662], ["O", 0.4905, 0.4822, 0.96], ["O", 0.0894, 0.5492, 0.7022], ["O", 0.7346, 0.9493, 0.7728], ["O", 0.6083, 0.1553, 0.7797], ["Y", 0.4679, 0.2627, 0.9336], ["O", 0.512, 0.0044, 0.9597], ["Y", 0.9518, 0.6614, 0.7474], ["O", 0.069, 0.6446, 0.8415], ["Y", 0.6348, 0.7655, 0.7418], ["O", 0.8713, 0.8212, 0.7442], ["O", 0.3149, 0.011, 0.9112], ["O", 0.1704, 0.3616, 0.9571], ["Zn", 0.8551, 0.7879, 0.7007], ["O", 0.7166, 0.423, 0.8548], ["O", 0.4192, 0.7947, 0.8098], ["Y", 0.0221, 0.6717, 0.6734], ["O", 0.3618, 0.2245, 0.8591], ["O", 0.045, 0.8257, 0.7852], ["O", 0.1991, 0.8177, 0.9607], ["O", 0.7304, 0.9259, 0.8365], ["O", 0.8162, 0.5015, 0.7838], ["Y", 0.6765, 0.3127, 0.8129], ["O", 0.9108, 0.8048, 0.8425], ["Y", 0.0122, 0.4982, 0.8002], ["Y", 0.2877, 0.186, 0.812], ["O", 0.4241, 0.6747, 0.9225], ["O", 0.9947, 0.9989, 0.9622], ["O", 0.8288, 0.1745, 0.6483], ["Zn", 0.336, 0.4797, 0.935], ["O", 0.4211, 0.916, 0.7481], ["Y", 0.3401, 0.3915, 0.7345], ["O", 0.1827, 0.4741, 0.8222], ["O", 0.302, 0.1396, 0.9615], ["O", 0.3022, 0.0836, 0.7711], ["O", 0.6457, 0.688, 0.6985], ["O", 0.8046, 0.6804, 0.9618], ["Y", 0.6298, 0.6717, 0.9333], ["O", 0.9652, 0.3149, 0.7714], ["O", 0.9956, 0.5013, 0.96], ["O", 0.2854, 0.6043, 0.6429], ["O", 0.5728, 0.1383, 0.7005], ["O", 0.1178, 0.2628, 0.643], ["Y", 0.4686, 0.6582, 0.6689], ["Y", 0.409, 0.5873, 0.8008], ["Y", 0.6667, 0.5038, 0.6726], ["O", 0.1803, 0.8385, 0.6469], ["Y", 0.265, 0.6939, 0.7277], ["O", 0.5113, 0.0153, 0.6447], ["Y", 0.5607, 0.805, 0.8685], ["Y", 0.9039, 0.9715, 0.8665], ["Zn", 0.5496, 0.963, 0.715], ["Y", 0.8591, 0.8614, 0.7951], ["Y", 0.2841, 0.8756, 0.7854]]}, "structure_after_r2scan": {"lattice_angstrom": [[9.567, 5.524, 0.0], [-9.567, 5.524, 0.0], [0.0, 0.0, 46.341]], "sites_fractional": [["Ga", 0.9976, 0.5008, 0.6054], ["Ga", 0.173, 0.8344, 0.6073], ["Ga", 0.002, 0.9988, 0.5983], ["Ga", 0.1642, 0.3251, 0.6054], ["Ga", 0.3257, 0.6585, 0.6051], ["Ga", 0.3355, 0.1623, 0.608], ["Ga", 0.5006, 0.4984, 0.6064], ["Ga", 0.6617, 0.8282, 0.605], ["Ga", 0.502, 0.9994, 0.6057], ["Ga", 0.6666, 0.3347, 0.6067], ["Ga", 0.8325, 0.6646, 0.6074], ["Ga", 0.835, 0.1719, 0.6073], ["N", 0.1646, 0.6668, 0.5913], ["N", 0.3349, 0.9991, 0.5918], ["N", 0.1706, 0.1634, 0.591], ["N", 0.3315, 0.4931, 0.5917], ["N", 0.4953, 0.8286, 0.5918], ["N", 0.498, 0.3302, 0.5926], ["N", 0.6686, 0.6659, 0.5916], ["N", 0.8335, 0.0011, 0.5929], ["N", 0.6694, 0.1685, 0.5921], ["N", 0.8316, 0.5, 0.5916], ["N", 0.0019, 0.8308, 0.5927], ["N", 0.0007, 0.3334, 0.592], ["Ga", 0.1665, 0.6668, 0.5497], ["Ga", 0.3335, 0.0001, 0.55], ["Ga", 0.1698, 0.1684, 0.5488], ["Ga", 0.3337, 0.4993, 0.5498], ["Ga", 0.4985, 0.8327, 0.5497], ["Ga", 0.4998, 0.3328, 0.5504], ["Ga", 0.667, 0.6659, 0.5499], ["Ga", 0.8316, 0.0006, 0.5492], ["Ga", 0.667, 0.1675, 0.5501], ["Ga", 0.8327, 0.4996, 0.5499], ["Ga", 0.0003, 0.8303, 0.5494], ["Ga", 0.9999, 0.3336, 0.5499], ["N", 0.0, 0.5, 0.5356], ["N", 0.1667, 0.8333, 0.5356], ["N", 0.0, 0.0, 0.5356], ["N", 0.1667, 0.3333, 0.5356], ["N", 0.3333, 0.6667, 0.5356], ["N", 0.3333, 0.1667, 0.5356], ["N", 0.5, 0.5, 0.5356], ["N", 0.6667, 0.8333, 0.5356], ["N", 0.5, 0.0, 0.5356], ["N", 0.6667, 0.3333, 0.5356], ["N", 0.8333, 0.6667, 0.5356], ["N", 0.8333, 0.1667, 0.5356], ["Ga", 0.0, 0.5, 0.4934], ["Ga", 0.1667, 0.8333, 0.4934], ["Ga", 0.0, 0.0, 0.4934], ["Ga", 0.1667, 0.3333, 0.4934], ["Ga", 0.3333, 0.6667, 0.4934], ["Ga", 0.3333, 0.1667, 0.4934], ["Ga", 0.5, 0.5, 0.4934], ["Ga", 0.6667, 0.8333, 0.4934], ["Ga", 0.5, 0.0, 0.4934], ["Ga", 0.6667, 0.3333, 0.4934], ["Ga", 0.8333, 0.6667, 0.4934], ["Ga", 0.8333, 0.1667, 0.4934], ["N", 0.1667, 0.6667, 0.4796], ["N", 0.3333, 1.0, 0.4796], ["N", 0.1667, 0.1667, 0.4796], ["N", 0.3333, 0.5, 0.4796], ["N", 0.5, 0.8333, 0.4796], ["N", 0.5, 0.3333, 0.4796], ["N", 0.6667, 0.6667, 0.4796], ["N", 0.8333, 1.0, 0.4796], ["N", 0.6667, 0.1667, 0.4796], ["N", 0.8333, 0.5, 0.4796], ["N", 0.0, 0.8333, 0.4796], ["N", 1.0, 0.3333, 0.4796], ["Ga", 0.1667, 0.6667, 0.4373], ["Ga", 0.3333, 1.0, 0.4373], ["Ga", 0.1667, 0.1667, 0.4373], ["Ga", 0.3333, 0.5, 0.4373], ["Ga", 0.5, 0.8333, 0.4373], ["Ga", 0.5, 0.3333, 0.4373], ["Ga", 0.6667, 0.6667, 0.4373], ["Ga", 0.8333, 1.0, 0.4373], ["Ga", 0.6667, 0.1667, 0.4373], ["Ga", 0.8333, 0.5, 0.4373], ["Ga", 0.0, 0.8333, 0.4373], ["Ga", 1.0, 0.3333, 0.4373], ["N", 0.0, 0.5, 0.4235], ["N", 0.1667, 0.8333, 0.4235], ["N", 0.0, 0.0, 0.4235], ["N", 0.1667, 0.3333, 0.4235], ["N", 0.3333, 0.6667, 0.4235], ["N", 0.3333, 0.1667, 0.4235], ["N", 0.5, 0.5, 0.4235], ["N", 0.6667, 0.8333, 0.4235], ["N", 0.5, 0.0, 0.4235], ["N", 0.6667, 0.3333, 0.4235], ["N", 0.8333, 0.6667, 0.4235], ["N", 0.8333, 0.1667, 0.4235], ["Ga", 0.0, 0.5, 0.3813], ["Ga", 0.1667, 0.8333, 0.3813], ["Ga", 0.0, 0.0, 0.3813], ["Ga", 0.1667, 0.3333, 0.3813], ["Ga", 0.3333, 0.6667, 0.3813], ["Ga", 0.3333, 0.1667, 0.3813], ["Ga", 0.5, 0.5, 0.3813], ["Ga", 0.6667, 0.8333, 0.3813], ["Ga", 0.5, 0.0, 0.3813], ["Ga", 0.6667, 0.3333, 0.3813], ["Ga", 0.8333, 0.6667, 0.3813], ["Ga", 0.8333, 0.1667, 0.3813], ["N", 0.1667, 0.6667, 0.3675], ["N", 0.3333, 1.0, 0.3675], ["N", 0.1667, 0.1667, 0.3675], ["N", 0.3333, 0.5, 0.3675], ["N", 0.5, 0.8333, 0.3675], ["N", 0.5, 0.3333, 0.3675], ["N", 0.6667, 0.6667, 0.3675], ["N", 0.8333, 1.0, 0.3675], ["N", 0.6667, 0.1667, 0.3675], ["N", 0.8333, 0.5, 0.3675], ["N", 0.0, 0.8333, 0.3675], ["N", 1.0, 0.3333, 0.3675], ["H", 0.3333, 1.0, 0.3455], ["H", 0.1667, 0.1667, 0.3455], ["H", 0.3333, 0.5, 0.3455], ["H", 0.5, 0.8333, 0.3455], ["H", 0.6667, 0.6667, 0.3455], ["H", 0.6667, 0.1667, 0.3455], ["H", 0.8333, 0.5, 0.3455], ["H", 0.0, 0.8333, 0.3455], ["H", 1.0, 0.3333, 0.3455], ["Ga", 0.0004, 0.4993, 0.9991], ["Ga", 0.1735, 0.8332, 0.9989], ["Ga", 0.0004, 0.0009, 0.0002], ["Ga", 0.1641, 0.3306, 0.9976], ["Ga", 0.3342, 0.6652, 0.0069], ["Ga", 0.329, 0.1633, 0.0003], ["Ga", 0.5024, 0.4975, 0.9997], ["Ga", 0.6689, 0.8367, 0.9984], ["Ga", 0.5008, 0.0039, 0.9996], ["Ga", 0.6688, 0.3372, 0.9993], ["Ga", 0.8298, 0.6732, 0.9999], ["Ga", 0.8357, 0.1695, 0.999], ["N", 0.1666, 0.6646, 0.0142], ["N", 0.3348, 0.9995, 0.0144], ["N", 0.1655, 0.169, 0.014], ["N", 0.3329, 0.4967, 0.013], ["N", 0.5008, 0.8352, 0.0133], ["N", 0.5, 0.331, 0.0138], ["N", 0.6623, 0.6687, 0.0143], ["N", 0.8329, 0.0022, 0.0136], ["N", 0.6694, 0.1697, 0.0131], ["N", 0.8348, 0.5049, 0.013], ["N", 0.0046, 0.8338, 0.0131], ["N", 0.0013, 0.334, 0.0133], ["Ga", 0.1647, 0.6665, 0.0566], ["Ga", 0.3335, 0.0, 0.0559], ["Ga", 0.1664, 0.1671, 0.0557], ["Ga", 0.333, 0.4972, 0.0562], ["Ga", 0.5022, 0.8355, 0.0563], ["Ga", 0.5002, 0.3325, 0.0557], ["Ga", 0.6661, 0.6672, 0.0559], ["Ga", 0.8335, 0.0007, 0.0556], ["Ga", 0.6676, 0.1676, 0.0554], ["Ga", 0.8332, 0.5007, 0.0553], ["Ga", 0.0008, 0.8334, 0.0554], ["Ga", 0.0002, 0.3331, 0.0554], ["N", 0.0, 0.5, 0.0699], ["N", 0.1667, 0.8333, 0.0699], ["N", 0.0, 0.0, 0.0699], ["N", 0.1667, 0.3333, 0.0699], ["N", 0.3333, 0.6667, 0.0699], ["N", 0.3333, 0.1667, 0.0699], ["N", 0.5, 0.5, 0.0699], ["N", 0.6667, 0.8333, 0.0699], ["N", 0.5, 0.0, 0.0699], ["N", 0.6667, 0.3333, 0.0699], ["N", 0.8333, 0.6667, 0.0699], ["N", 0.8333, 0.1667, 0.0699], ["Ga", 0.0, 0.5, 0.1121], ["Ga", 0.1667, 0.8333, 0.1121], ["Ga", 0.0, 0.0, 0.1121], ["Ga", 0.1667, 0.3333, 0.1121], ["Ga", 0.3333, 0.6667, 0.1121], ["Ga", 0.3333, 0.1667, 0.1121], ["Ga", 0.5, 0.5, 0.1121], ["Ga", 0.6667, 0.8333, 0.1121], ["Ga", 0.5, 0.0, 0.1121], ["Ga", 0.6667, 0.3333, 0.1121], ["Ga", 0.8333, 0.6667, 0.1121], ["Ga", 0.8333, 0.1667, 0.1121], ["N", 0.1667, 0.6667, 0.1259], ["N", 0.3333, 1.0, 0.1259], ["N", 0.1667, 0.1667, 0.1259], ["N", 0.3333, 0.5, 0.1259], ["N", 0.5, 0.8333, 0.1259], ["N", 0.5, 0.3333, 0.1259], ["N", 0.6667, 0.6667, 0.1259], ["N", 0.8333, 1.0, 0.1259], ["N", 0.6667, 0.1667, 0.1259], ["N", 0.8333, 0.5, 0.1259], ["N", 0.0, 0.8333, 0.1259], ["N", 1.0, 0.3333, 0.1259], ["Ga", 0.1667, 0.6667, 0.1681], ["Ga", 0.3333, 1.0, 0.1681], ["Ga", 0.1667, 0.1667, 0.1681], ["Ga", 0.3333, 0.5, 0.1681], ["Ga", 0.5, 0.8333, 0.1681], ["Ga", 0.5, 0.3333, 0.1681], ["Ga", 0.6667, 0.6667, 0.1681], ["Ga", 0.8333, 1.0, 0.1681], ["Ga", 0.6667, 0.1667, 0.1681], ["Ga", 0.8333, 0.5, 0.1681], ["Ga", 0.0, 0.8333, 0.1681], ["Ga", 1.0, 0.3333, 0.1681], ["N", 0.0, 0.5, 0.1819], ["N", 0.1667, 0.8333, 0.1819], ["N", 0.0, 0.0, 0.1819], ["N", 0.1667, 0.3333, 0.1819], ["N", 0.3333, 0.6667, 0.1819], ["N", 0.3333, 0.1667, 0.1819], ["N", 0.5, 0.5, 0.1819], ["N", 0.6667, 0.8333, 0.1819], ["N", 0.5, 0.0, 0.1819], ["N", 0.6667, 0.3333, 0.1819], ["N", 0.8333, 0.6667, 0.1819], ["N", 0.8333, 0.1667, 0.1819], ["Ga", 0.0, 0.5, 0.2242], ["Ga", 0.1667, 0.8333, 0.2242], ["Ga", 0.0, 0.0, 0.2242], ["Ga", 0.1667, 0.3333, 0.2242], ["Ga", 0.3333, 0.6667, 0.2242], ["Ga", 0.3333, 0.1667, 0.2242], ["Ga", 0.5, 0.5, 0.2242], ["Ga", 0.6667, 0.8333, 0.2242], ["Ga", 0.5, 0.0, 0.2242], ["Ga", 0.6667, 0.3333, 0.2242], ["Ga", 0.8333, 0.6667, 0.2242], ["Ga", 0.8333, 0.1667, 0.2242], ["N", 0.1667, 0.6667, 0.238], ["N", 0.3333, 1.0, 0.238], ["N", 0.1667, 0.1667, 0.238], ["N", 0.3333, 0.5, 0.238], ["N", 0.5, 0.8333, 0.238], ["N", 0.5, 0.3333, 0.238], ["N", 0.6667, 0.6667, 0.238], ["N", 0.8333, 1.0, 0.238], ["N", 0.6667, 0.1667, 0.238], ["N", 0.8333, 0.5, 0.238], ["N", 0.0, 0.8333, 0.238], ["N", 1.0, 0.3333, 0.238], ["H", 0.3333, 1.0, 0.26], ["H", 0.1667, 0.1667, 0.26], ["H", 0.3333, 0.5, 0.26], ["H", 0.5, 0.8333, 0.26], ["H", 0.6667, 0.6667, 0.26], ["H", 0.6667, 0.1667, 0.26], ["H", 0.8333, 0.5, 0.26], ["H", 0.0, 0.8333, 0.26], ["H", 1.0, 0.3333, 0.26], ["O", 0.6548, 0.83, 0.6442], ["Y", 0.5044, 0.1894, 0.7414], ["O", 0.1519, 0.8248, 0.7216], ["O", 0.431, 0.8172, 0.6954], ["O", 0.2772, 0.9836, 0.8287], ["O", 0.7161, 0.8589, 0.8952], ["O", 0.9921, 0.9725, 0.683], ["Y", 0.0135, 0.3606, 0.9272], ["O", 0.5316, 0.386, 0.8099], ["Y", 0.1318, 0.4456, 0.6679], ["O", 0.6692, 0.3457, 0.6466], ["O", 0.158, 0.4105, 0.8869], ["Y", 0.8467, 0.0114, 0.9325], ["O", 0.8569, 0.6098, 0.7053], ["O", 0.5841, 0.1768, 0.9059], ["O", 0.038, 0.0764, 0.78], ["O", 0.095, 0.1788, 0.8415], ["Y", 0.1263, 0.9503, 0.9341], ["O", 0.7528, 0.0008, 0.7145], ["Y", 0.623, 0.0014, 0.7986], ["Zn", 0.0877, 0.8291, 0.8286], ["O", 0.4108, 0.6163, 0.7507], ["Zn", 0.6393, 0.502, 0.7761], ["Y", 0.3735, 0.8336, 0.9331], ["O", 0.8922, 0.3315, 0.8346], ["Y", 0.2458, 0.614, 0.8636], ["Zn", 0.6702, 0.1701, 0.9431], ["O", 0.4688, 0.6166, 0.8518], ["Zn", 0.0444, 0.3214, 0.8518], ["O", 0.4076, 0.3962, 0.9059], ["O", 0.5365, 0.4021, 0.7414], ["Y", 0.9056, 0.6305, 0.8724], ["O", 0.3124, 0.445, 0.6925], ["O", 0.9128, 0.4553, 0.9003], ["O", 0.8415, 0.1823, 0.9579], ["O", 0.8761, 0.1723, 0.8967], ["O", 0.3184, 0.141, 0.6474], ["O", 0.1576, 0.6604, 0.7703], ["O", 0.5201, 0.5168, 0.6456], ["O", 0.0336, 0.046, 0.9034], ["Y", 0.4077, 0.0511, 0.8686], ["Y", 0.8093, 0.9888, 0.6703], ["Y", 0.3571, 0.9932, 0.675], ["O", 0.6738, 0.3407, 0.9589], ["Zn", 0.0927, 0.2584, 0.7988], ["O", 0.6468, 0.6771, 0.7853], ["Y", 0.9199, 0.1401, 0.7481], ["O", 0.7064, 0.5686, 0.9021], ["Y", 0.1996, 0.1872, 0.6784], ["O", 0.6009, 0.1115, 0.842], ["O", 0.6726, 0.851, 0.959], ["O", 0.9989, 0.5048, 0.6448], ["O", 0.0121, 0.7473, 0.9104], ["O", 0.8453, 0.6633, 0.6471], ["Y", 0.5476, 0.4656, 0.8648], ["Y", 0.1345, 0.0084, 0.7419], ["O", 0.3862, 0.838, 0.8833], ["O", 0.3159, 0.1269, 0.71], ["Y", 0.8658, 0.5601, 0.9369], ["Y", 0.763, 0.2652, 0.8759], ["O", 0.2894, 0.3613, 0.7857], ["Y", 0.2207, 0.2271, 0.8854], ["O", 0.1169, 0.2002, 0.725], ["Zn", 0.6702, 0.1862, 0.6623], ["O", 0.4955, 0.4778, 0.9602], ["O", 0.1031, 0.5588, 0.7029], ["O", 0.7524, 0.9583, 0.7714], ["O", 0.6336, 0.1827, 0.7776], ["Y", 0.4723, 0.2703, 0.9335], ["O", 0.5133, 0.0065, 0.9599], ["Y", 0.9654, 0.6659, 0.7485], ["O", 0.0859, 0.658, 0.8431], ["Y", 0.6453, 0.7737, 0.7421], ["O", 0.8842, 0.8238, 0.7447], ["O", 0.3012, 0.0792, 0.9054], ["O", 0.1603, 0.3429, 0.9576], ["Zn", 0.8689, 0.7947, 0.7018], ["O", 0.7231, 0.4343, 0.8552], ["O", 0.4348, 0.8051, 0.8147], ["Y", 0.0284, 0.6726, 0.6734], ["O", 0.3853, 0.2444, 0.8563], ["O", 0.0581, 0.8304, 0.7859], ["O", 0.2049, 0.8258, 0.9599], ["O", 0.7483, 0.943, 0.8312], ["O", 0.8313, 0.5105, 0.7838], ["Y", 0.6946, 0.3268, 0.8132], ["O", 0.9184, 0.8137, 0.8434], ["Y", 0.0283, 0.5013, 0.802], ["Y", 0.3134, 0.1997, 0.8103], ["O", 0.3982, 0.6562, 0.9322], ["O", 0.9921, 0.9966, 0.9613], ["O", 0.8283, 0.1691, 0.6479], ["Zn", 0.331, 0.461, 0.9388], ["O", 0.4566, 0.9159, 0.7549], ["Y", 0.3325, 0.3938, 0.7373], ["O", 0.1996, 0.4905, 0.8248], ["O", 0.3085, 0.1421, 0.9616], ["O", 0.3201, 0.0863, 0.7709], ["O", 0.6612, 0.7031, 0.6983], ["O", 0.7991, 0.6793, 0.9612], ["Y", 0.6231, 0.6681, 0.932], ["O", 0.986, 0.3179, 0.7758], ["O", 0.0013, 0.5008, 0.9598], ["O", 0.2978, 0.6156, 0.6436], ["O", 0.5788, 0.1422, 0.7009], ["O", 0.1272, 0.2709, 0.6438], ["Y", 0.4786, 0.6667, 0.6702], ["Y", 0.4137, 0.589, 0.8012], ["Y", 0.6744, 0.5103, 0.6732], ["O", 0.1865, 0.8389, 0.647], ["Y", 0.2781, 0.7018, 0.7292], ["O", 0.5128, 0.0185, 0.6446], ["Y", 0.5695, 0.8399, 0.8602], ["Y", 0.9045, 0.984, 0.8648], ["Zn", 0.568, 0.9769, 0.718], ["Y", 0.8667, 0.8659, 0.7955], ["Y", 0.2917, 0.8775, 0.7875]]}, "definitions": "The barrier for holes is the channel's valence edge less the insulator's, and that for electrons is the insulator's conduction edge less the channel's. By our own rule, the glass's valence edge passes over one filled level for every 20 anions, which in oxides usually puts it 0.2 to 0.7 eV under the highest, and with nitrogen can put it further. Its conduction edge passes over up to as many empty levels that are spread over fewer than ten atoms.", "run_times": ["r²SCAN and HSE06 on the channel's crystal (4 atoms): 11 s on 16 vCPUs (Intel Xeon).", "melt, quench and vibrations of the glass with PET-MAD, 6 runs (108 atoms): 1,676 to 2,705 s each on 4 vCPUs (AMD EPYC).", "r²SCAN relaxation of the glass in the DFT code, 6 runs (108 atoms): 111 to 340 s each on 16 vCPUs (Intel Xeon).", "levels of the glass in the DFT code, once with HSE06 and twice with dielectric-dependent PBE0, 6 runs (108 atoms): 413 to 805 s each on 16 vCPUs (Intel Xeon).", "melt and quench of the insulator on the channel with PET-MAD, 10 runs (285 atoms): 758 to 1,518 s each on 16 vCPUs (AMD EPYC, Intel Xeon).", "r²SCAN relaxation of the stack in the DFT code, 10 runs (375 atoms): 410 to 1,072 s each on 16 vCPUs (Intel Xeon)."]}